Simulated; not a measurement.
{"formula": "Pd3CuZn6", "space_group": "P2_1/m", "property": "electric field gradients and quadrupole couplings", "method": {"name": "r²SCAN", "program": "our DFT code", "known_error": "In our tests on 74 crystals, 83 quadrupole couplings of various elements lay typically 10% from the measured ones, and within 25% four times in five, though small ones can be far off."}, "notes": ["The gradients are for atoms at rest. Vzz is the tensor's principal value of largest size. A coupling is the size of eQVzz/h, for the isotope's tabulated quadrupole moment Q (Stone, IAEA, INDC(NDS)-0833, 2021). A site's number counts its element's sites in the structure's order."], "caution": "Some of these results are doubtful; see the notes after them.", "structure": {"cell": {"a": 7.163, "b": 4.355, "c": 9.427, "beta": 111.49}, "sites": [["Pd", "2e", 0.0791, 0.25, 0.2221], ["Pd", "2e", 0.2985, 0.25, 0.0193], ["Pd", "2e", 0.6714, 0.25, 0.6195], ["Cu", "2e", 0.8938, 0.25, 0.4318], ["Zn", "2e", 0.0798, 0.25, 0.7154], ["Zn", "2e", 0.2749, 0.25, 0.5222], ["Zn", "2e", 0.4888, 0.25, 0.3245], ["Zn", "2e", 0.5, 0.25, 0.8314], ["Zn", "2e", 0.697, 0.25, 0.1399], ["Zn", "2e", 0.8939, 0.25, 0.9239]], "relaxed_in": "r²SCAN", "starting_structure": "a calculated one from the Alexandria database"}, "values": {"sites": {"Pd1": {"Vzz_1e21_V_per_m2": -1.35, "asymmetry": 0.7, "isotope": "105Pd", "quadrupole_coupling_size_MHz": 21.5, "highest_NQR_line_MHz": 5.97}, "Pd2": {"Vzz_1e21_V_per_m2": -1.65, "asymmetry": 0.33, "isotope": "105Pd", "quadrupole_coupling_size_MHz": 26.3, "highest_NQR_line_MHz": 7.72}, "Pd3": {"Vzz_1e21_V_per_m2": 1.28, "asymmetry": 0.11, "isotope": "105Pd", "quadrupole_coupling_size_MHz": 20.5, "highest_NQR_line_MHz": 6.14}, "Cu": {"Vzz_1e21_V_per_m2": -1.22, "asymmetry": 0.08, "Vzz_axis": "towards a neighbouring Pd", "isotope": "63Cu", "quadrupole_coupling_size_MHz": 6.47, "highest_NQR_line_MHz": 3.24}, "Zn1": {"Vzz_1e21_V_per_m2": 1.95, "asymmetry": 0.17, "isotope": "67Zn", "quadrupole_coupling_size_MHz": 5.76, "highest_NQR_line_MHz": 1.72}, "Zn2": {"Vzz_1e21_V_per_m2": 1.88, "asymmetry": 0.97, "isotope": "67Zn", "quadrupole_coupling_size_MHz": 5.54, "highest_NQR_line_MHz": 1.47}, "Zn3": {"Vzz_1e21_V_per_m2": -1.27, "asymmetry": 0.78, "isotope": "67Zn", "quadrupole_coupling_size_MHz": 3.75, "highest_NQR_line_MHz": 1.03}, "Zn4": {"Vzz_1e21_V_per_m2": 2.9, "asymmetry": 0.68, "isotope": "67Zn", "quadrupole_coupling_size_MHz": 8.55, "highest_NQR_line_MHz": 2.38}, "Zn5": {"Vzz_1e21_V_per_m2": -2.33, "asymmetry": 0.54, "isotope": "67Zn", "quadrupole_coupling_size_MHz": 6.87, "highest_NQR_line_MHz": 1.96}, "Zn6": {"Vzz_1e21_V_per_m2": 1.64, "asymmetry": 0.2, "isotope": "67Zn", "quadrupole_coupling_size_MHz": 4.83, "highest_NQR_line_MHz": 1.44}}}, "ground_state": {"method": "r²SCAN", "program": "our DFT code", "energy_above_hull_meV_per_atom": 28, "magnetic_order": "none"}, "notes_on_the_results": {"notes": ["By Löwdin's projections, Cu's d orbitals hold 9.82 electrons, and dxy + dx²−y² − (dxz + dyz)/2 − dz² is 0.00, with z along the axis of Vzz. These counts move charge from anions to cations, so they compare only between sites with like neighbours, and to about 0.03 electron. A positive imbalance makes Vzz more positive, but uneven p orbitals, which aren't counted, often outweigh it.", "The gradient at Pd1, Pd2 and Pd3 is what is left of large parts that cancel. In our repeats of gradients over 0.3 × 10²¹ V/m² that passed our other checks, our DFT code's and VASP's sizes differed by over a quarter at 3 of 36 sites of Pd and 12 of 55 of Pt.", "At Pd1, Pd2, Pd3, Zn1, Zn2, Zn3, Zn4, Zn5 and Zn6, a coarser mesh of k-points may change the gradient by up to a quarter, or by 0.04 × 10²¹ V/m² where it is small.", "Where the asymmetry is near 1, Vzz's sign and axis say little."]}, "run_times": {"this_property": ["Our DFT code, r²SCAN single point with electric field gradients, 2 runs (20 atoms): 25 s (324 k-points) and 39 s (700 k-points) on 16 vCPUs (AMD EPYC).", "Our DFT code, r²SCAN single point (20 atoms, 324 k-points): 50 s on 16 vCPUs (Intel Xeon).", "Together these used 30 vCPU-minutes."]}}